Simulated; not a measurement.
{"formula": "Ge7Si25", "space_group": "P1", "property": "relaxed structure and formation energy", "method": {"name": "r²SCAN", "program": "dft", "known_error": "On alloys and other crystals with few anions or none in our tests, it missed measured formation enthalpies by 0.05 eV per atom and volumes by 1.5% on average."}, "notes": ["A learned potential took the relaxation's first steps, and DFT finished it. No distortion of lower symmetry was looked for, except any that an order of spins or orbitals brings, so the crystal may be unstable against one.", "The hull is built from a list of measured and predicted phases of these elements, in the same method. Most of those were relaxed by a learned potential and then loosely by DFT, which in a few left the potential's cell as it was.", "A label such as Ge1 counts that element's sites, in the structure's order.", "The formation energy is relative to diamond Ge and diamond Si."], "structure": {"cell": {"a": 6.721, "b": 6.721, "c": 15.522, "alpha": 89.99, "beta": 90.01, "gamma": 70.53}, "sites": [["Ge", "1a", 0, 0, 0], ["Ge", "1a", 0.0003, 0.5004, 0.1248], ["Ge", "1a", 0.3724, 0.8729, 0.7514], ["Ge", "1a", 0.3788, 0.8723, 0.2521], ["Ge", "1a", 0.8711, 0.3775, 0.2544], ["Ge", "1a", 0.8728, 0.3721, 0.751], ["Ge", "1a", 0.995, 0.9949, 0.2534], ["Si", "1a", -0.0002, 0.4998, 0.3804], ["Si", "1a", -0.0005, 0.4993, 0.625], ["Si", "1a", -0.0003, 0.4998, 0.8767], ["Si", "1a", 0.3732, 0.3736, 0.3782], ["Si", "1a", 0.373, 0.3731, 0.6259], ["Si", "1a", 0.3731, 0.3735, 0.8771], ["Si", "1a", 0.3728, 0.8734, 0.5022], ["Si", "1a", 0.3786, 0.8727, 0.0013], ["Si", "1a", 0.3792, 0.3729, 0.1258], ["Si", "1a", 0.4952, 0.4952, 0.2525], ["Si", "1a", 0.4948, 0.4947, 0.7514], ["Si", "1a", 0.5003, 0.0002, 0.1249], ["Si", "1a", 0.4997, -0.0002, 0.3795], ["Si", "1a", 0.4994, -0.0005, 0.625], ["Si", "1a", 0.4999, -0.0003, 0.8775], ["Si", "1a", 0.5001, 0.4999, 0.0009], ["Si", "1a", 0.4995, 0.4994, 0.5021], ["Si", "1a", 0.8706, 0.8769, 0.1257], ["Si", "1a", 0.8716, 0.3773, 0.9991], ["Si", "1a", 0.8721, 0.8718, 0.3808], ["Si", "1a", 0.8722, 0.8717, 0.8747], ["Si", "1a", 0.8732, 0.3726, 0.5026], ["Si", "1a", 0.8727, 0.8725, 0.6259], ["Si", "1a", 0.9947, 0.9946, 0.7506], ["Si", "1a", 0.9994, 0.9993, 0.503]], "relaxed_in": "r²SCAN", "before_relaxation": {"source": "a calculated one from the Open Quantum Materials Database", "space_group": "P1", "cell": {"a": 6.759, "b": 6.76, "c": 15.609, "alpha": 90, "beta": 90, "gamma": 70.52}, "sites": [["Ge", "1a", 0, 0, 0], ["Ge", "1a", 0.0004, 0.5001, 0.1244], ["Ge", "1a", 0.3729, 0.8735, 0.7514], ["Ge", "1a", 0.3795, 0.872, 0.2521], ["Ge", "1a", 0.8706, 0.3779, 0.2547], ["Ge", "1a", 0.8734, 0.3727, 0.751], ["Ge", "1a", 0.9944, 0.9941, 0.2534], ["Si", "1a", 0.0002, 0.5002, 0.3808], ["Si", "1a", 0, 0.5001, 0.6246], ["Si", "1a", 0.0001, 0.5002, 0.8771], ["Si", "1a", 0.3732, 0.3737, 0.3784], ["Si", "1a", 0.3734, 0.3737, 0.6256], ["Si", "1a", 0.3732, 0.3737, 0.8775], ["Si", "1a", 0.373, 0.8736, 0.5021], ["Si", "1a", 0.3789, 0.8723, 0.0013], ["Si", "1a", 0.3798, 0.3724, 0.1256], ["Si", "1a", 0.4944, 0.4944, 0.2525], ["Si", "1a", 0.4945, 0.4945, 0.7516], ["Si", "1a", 0.5, 0.0002, 0.1245], ["Si", "1a", 0.5001, 0.0001, 0.3798], ["Si", "1a", 0.5001, 0.0001, 0.6246], ["Si", "1a", 0.5002, 0.0001, 0.8781], ["Si", "1a", 0.5, 0.5, 0.001], ["Si", "1a", 0.5, 0.4999, 0.5019], ["Si", "1a", 0.8695, 0.8768, 0.1255], ["Si", "1a", 0.8708, 0.3775, 0.9988], ["Si", "1a", 0.8721, 0.8717, 0.3813], ["Si", "1a", 0.872, 0.8716, 0.8747], ["Si", "1a", 0.8735, 0.3728, 0.5026], ["Si", "1a", 0.8733, 0.8731, 0.6256], ["Si", "1a", 0.9944, 0.9944, 0.7506], ["Si", "1a", 0.9999, 0.9999, 0.5029]]}}, "values": {"formation_energy_eV_per_atom": 0.006, "energy_above_hull_meV_per_atom": 6, "cohesive_energy_eV_per_atom": 4.49, "band_gap_eV": 0.71, "gap_is_direct": false, "least_direct_gap_eV": 0.84, "density_g_per_cm3": 3.04, "volume_Å3_per_atom": 20.66, "magnetic_order": "none", "dimensions_of_bonding": 3, "is_polar": true, "nearest_neighbours_Å": {"Si–Si": 2.35, "Ge–Si": 2.38}, "neighbours": {"Ge1, Ge3 and Ge6": "4 Si at 2.39 to 2.40 Å [tetrahedron]", "Ge2 and Ge4": "3 Si at 2.39 to 2.40 Å and 1 Ge at 2.43 to 2.44 Å", "Ge5 and Ge7": "2 Si at 2.38 to 2.39 Å and 2 Ge at 2.42 to 2.44 Å", "Si1, Si2, Si3, Si8, Si9, Si12, Si13, Si14, Si15, Si20 and Si21": "3 Si at 2.35 to 2.37 Å and 1 Ge at 2.39 to 2.40 Å", "Si4, Si5, Si6, Si7, Si16, Si17, Si22, Si23 and Si25": "4 Si at 2.35 to 2.37 Å [tetrahedron]", "Si10, Si11, Si19 and Si24": "2 Si at 2.35 to 2.37 Å and 2 Ge at 2.38 to 2.40 Å", "Si18": "1 Si at 2.35 Å and 3 Ge at 2.39 Å"}, "lowest_mixture_of_other_formulas": [{"formula": "Si", "share_of_atoms": 0.781}, {"formula": "Ge", "share_of_atoms": 0.219}], "energy_above_that_mixture_meV_per_atom": 6}, "notes_on_the_results": {"notes": ["No moments survive from a start with parallel spins.", "The band gap is indirect, from Γ to the zone-boundary point k = (0.5, 0.5, 0). The least direct gap lies at a point near k = (0.04, 0.04, 0). Here k is in the reciprocal axes of the conventional cell.", "At its size, the gap in r²SCAN is typically 20 to 40% too narrow, by our tests, and can be under half the real one."]}, "run_times": {"relaxation_and_ground_state": ["The learned potential PET-MAD, first guess at the structure, which DFT may not use (32 atoms): 11 s on 4 vCPUs (AMD EPYC).", "r²SCAN single point, 2 runs (32 atoms): 30 s (18 k-points, spin-polarised) and 45 s (60 k-points) on 16 vCPUs (AMD EPYC).", "r²SCAN relaxation (32 atoms, 32 k-points, 4 steps): 2.1 min on 16 vCPUs (AMD EPYC).", "r²SCAN single point with band energies, 4 runs (32 atoms, 32 k-points): from 34 s (bands at 34 k-points) to 3.3 min (bands at 135 k-points) on 16 vCPUs (AMD EPYC), summing to 5.8 min.", "Together these used 2.4 vCPU-hours."]}}